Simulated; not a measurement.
{"material": "amorphous B₄₅C₂₈Si₁₄N₁₃ at 1.925 g/cm³", "family": "covalent amorphous films", "design": {"base": "B", "second": "C", "second_percent": 28, "third": "N", "third_percent": 13, "fourth": "Si", "fourth_percent": 14, "packing": 68}, "nominal_atomic_percent": {"B": 45.0, "C": 28.0, "N": 13.0, "Si": 14.0}, "method": "One cell of this glass, which learned potentials quenched from the melt and DFT then relaxed. One cell's values scatter about the glass's. Springs hindered gas molecules from forming while it was hot, and where there is Si they also hinder any O from bonding to C or H. The density is an input. So fast a quench leaves far more dangling bonds than a real film has, and the composition may really crystallise or unmix. VASP then calculated the cells in r²SCAN+rVV10 at one k-point, without spin. A cell counts as relaxed if no force is over 0.15 eV/Å. A learned potential proposes how the ions follow a strain or a field, and directions in which it slides are pinned. That can leave one cell's modulus a fifth too high. The moduli are Voigt's averages, an upper bound. Neighbours are counted within 0.4 Å of the sum of their covalent radii but not across four-membered rings, and their means are over the atoms other than hydrogen. The mean bond length averages each kind of bond's median, and leaves out bonds to hydrogen. The formation energy is from the elements' crystals and molecules, whose runs had their own cutoff and k-meshes, with no correction. The electrons' responses are plain r²SCAN's. The spectrum is of independent electrons on a finer mesh, with the empty bands raised by HSE06's shift. The index is at 633 nm, from ε∞ in a finite field, with that spectrum's dispersion. A defect's absorption can pull a cell's index below √ε∞.", "check_against_measurements": {"summary": "Against measurements on deposited films, at their measured densities, this method's mean error, and its root-mean-square error in a change, were: Young's modulus 15% high and 31% (9 cases, and 4 with no value); index 31% high and 76% (10 cases, and 7 with no value); dielectric constant κ 4% low and 23% (13 cases, and 1 with no value). Over amorphous materials of all sorts, they were 1% high and 2% for 50 bond lengths, and 1% high and 13% for 53 coordination numbers. The index did no better than predicting no change. No formation energy or thermal conductivity was compared.", "properties": {"Young's modulus": {"bar": "missed, with an error in a change of 31%, against a bar of 22% and 143% for predicting no change", "least_change_taken_as_resolved": "37%"}, "dielectric constant κ": {"bar": "missed, with an error in a change of 23%, against a bar of 15% and 40% for predicting no change", "least_change_taken_as_resolved": "27%"}, "mean bond length": {"bar": "missed, with an error in a change of 2.7% among films, against a bar of 2% and 22% for predicting no change", "least_change_taken_as_resolved": "4%"}, "mean coordination number": {"bar": "missed, with an error in a change of 13% (15% among films), against a bar of 10% and 69% for predicting no change", "least_change_taken_as_resolved": "17%"}}, "failed": {"refractive index": "an error in a change of 76%, against a bar of 3.5% and 18% for predicting no change"}}, "atoms_in_the_cell": {"B": 45, "C": 28, "N": 13, "Si": 14}, "density_g_per_cm3": 1.925, "youngs_modulus_gpa": 166.656, "mean_coordination": 3.58, "mean_bond_length_angstrom": 1.688, "formation_energy_ev_per_atom": 0.001, "pressure_gpa": -3.855, "bulk_modulus_gpa": 103.492, "shear_modulus_gpa": 67.657, "failures": [], "structure_from_the_learned_potential": {"cubic_cell_side_angstrom": 10.644, "positions_angstrom": {"B": [[5.709, 7.827, 0.763], [6.789, 2.877, 0.04], [10.353, 1.259, 8.194], [3.081, 1.302, 0.731], [6.167, 4.452, 3.587], [5.344, 8.423, 6.988], [4.251, 8.447, 1.572], [9.645, 2.32, 3.284], [3.423, 10.307, 10.232], [6.311, 4.363, 8.973], [2.848, 1.707, 6.039], [4.734, 2.705, 7.503], [2.936, 1.395, 8.684], [1.134, 9.496, 5.616], [7.974, 2.495, 3.343], [0.946, 0.747, 7.156], [3.762, 10.079, 1.416], [9.732, 8.206, 6.614], [8.614, 0.157, 3.787], [5.11, 2.612, 1.984], [1.188, 7.033, 5.9], [10.228, 5.634, 7.349], [6.358, 4.23, 6.199], [6.014, 8.316, 9.455], [3.21, 10.084, 6.785], [2.869, 8.923, 0.543], [9.461, 0.158, 6.514], [0.547, 0.892, 4.507], [5.327, 6.607, 2.74], [7.476, 9.442, 7.747], [1.652, 5.251, 5.622], [10.013, 0.311, 1.717], [4.467, 2.875, 10.129], [8.889, 4.584, 4.179], [5.813, 0.783, 3.786], [5.997, 9.085, 4.936], [1.803, 9.974, 1.342], [0.791, 0.592, 10.326], [8.624, 4.171, 9.059], [4.872, 2.734, 4.877], [5.987, 6.484, 5.171], [9.086, 1.618, 10.325], [7.405, 1.184, 1.767], [3.787, 10.305, 4.648], [5.563, 4.769, 1.047]], "C": [[7.344, 1.012, 3.395], [10.053, 0.775, 3.308], [5.62, 3.926, 10.273], [2.322, 0.843, 10.009], [7.036, 8.364, 0.036], [2.326, 6.497, 4.906], [5.255, 7.828, 5.526], [8.141, 2.774, 9.829], [0.263, 0.173, 5.856], [6.573, 8.127, 7.987], [6.171, 3.403, 7.602], [4.411, 9.528, 7.456], [6.988, 0.081, 8.736], [6.865, 5.713, 6.205], [8.724, 9.453, 6.752], [7.52, 5.42, 9.189], [9.238, 6.794, 7.036], [10.077, 3.622, 3.982], [2.464, 0.795, 7.279], [1.862, 1.871, 4.685], [4.781, 1.932, 3.465], [9.766, 4.327, 8.042], [9.055, 1.536, 7.231], [2.731, 0.396, 2.041], [4.039, 7.521, 2.87], [2.733, 9.42, 5.327], [5.888, 6.31, 1.233], [8.622, 0.606, 0.885]], "N": [[7.689, 3.95, 3.47], [5.244, 10.24, 4.481], [4.032, 2.368, 8.765], [0.485, 10.492, 0.916], [5.959, 5.946, 3.833], [0.453, 8.27, 5.989], [6.456, 2.066, 1.198], [4.035, 2.36, 0.765], [4.143, 2.383, 6.147], [5.805, 3.771, 4.944], [10.315, 1.241, 9.634], [0.876, 5.851, 6.668], [5.422, 4.058, 2.261]], "Si": [[7.366, 6.464, 0.132], [3.602, 7.843, 4.723], [2.544, 6.267, 3.017], [3.129, 1.218, 3.574], [7.502, 1.907, 8.187], [8.049, 9.084, 4.902], [7.66, 10.063, 10.378], [8.456, 6.289, 5.311], [5.083, 10.135, 9.04], [4.025, 7.925, 9.994], [0.952, 3.453, 5.026], [10.168, 3.004, 6.912], [7.525, 6.552, 7.713], [8.935, 3.965, 1.962]]}}, "structure_relaxed_by_dft": {"cubic_cell_side_angstrom": 10.644, "positions_angstrom": {"B": [[5.746, 7.903, 0.952], [6.79, 2.892, 0.045], [10.33, 1.23, 8.196], [3.043, 1.39, 0.733], [6.117, 4.473, 3.599], [5.326, 8.363, 7.015], [4.284, 8.467, 1.65], [9.704, 2.238, 3.317], [3.453, 10.41, 10.233], [6.317, 4.363, 8.976], [2.866, 1.659, 6.028], [4.739, 2.705, 7.501], [2.939, 1.433, 8.684], [1.14, 9.483, 5.598], [7.908, 2.504, 3.289], [0.97, 0.713, 7.15], [3.697, 10.006, 1.463], [9.723, 8.206, 6.562], [8.666, 0.113, 3.769], [5.14, 2.616, 2.001], [1.155, 7.014, 5.866], [10.224, 5.648, 7.331], [6.353, 4.226, 6.203], [5.993, 8.316, 9.432], [3.143, 9.996, 6.84], [2.991, 8.959, 0.386], [9.455, 0.165, 6.489], [0.605, 0.836, 4.525], [5.249, 6.6, 2.782], [7.475, 9.437, 7.711], [1.65, 5.229, 5.611], [10.041, 0.286, 1.699], [4.479, 2.909, 10.135], [8.842, 4.518, 4.248], [5.832, 0.775, 3.835], [6.011, 9.069, 4.931], [1.852, 10.036, 1.231], [0.795, 0.614, 10.317], [8.602, 4.184, 9.057], [4.892, 2.695, 4.872], [6.001, 6.486, 5.191], [9.074, 1.623, 10.314], [7.465, 1.219, 1.783], [3.783, 10.297, 4.657], [5.547, 4.795, 1.069]], "C": [[7.387, 0.995, 3.428], [10.124, 0.722, 3.307], [5.64, 3.956, 10.287], [2.308, 0.913, 10.006], [7.005, 8.384, 0.052], [2.286, 6.463, 4.872], [5.273, 7.819, 5.562], [8.132, 2.784, 9.82], [0.27, 0.156, 5.883], [6.601, 8.159, 7.97], [6.177, 3.406, 7.606], [4.244, 9.289, 7.648], [6.991, 0.088, 8.72], [6.87, 5.693, 6.203], [8.682, 9.475, 6.684], [7.498, 5.439, 9.179], [9.24, 6.806, 7.01], [10.035, 3.517, 4.068], [2.494, 0.769, 7.306], [1.88, 1.84, 4.698], [4.819, 1.904, 3.453], [9.754, 4.338, 8.043], [9.057, 1.52, 7.233], [2.742, 0.475, 1.963], [3.956, 7.491, 2.898], [2.738, 9.382, 5.393], [5.883, 6.344, 1.27], [8.648, 0.621, 0.885]], "N": [[7.672, 3.936, 3.498], [5.271, 10.248, 4.574], [4.014, 2.429, 8.763], [0.496, 10.464, 0.884], [5.93, 5.961, 3.853], [0.429, 8.267, 5.946], [6.502, 2.095, 1.235], [4.073, 2.371, 0.762], [4.155, 2.339, 6.146], [5.787, 3.767, 4.951], [10.298, 1.238, 9.624], [0.88, 5.843, 6.672], [5.412, 4.077, 2.273]], "Si": [[7.234, 6.519, 0.067], [3.589, 7.783, 4.783], [2.384, 6.43, 2.946], [3.162, 1.145, 3.573], [7.496, 1.944, 8.184], [8.067, 8.995, 4.837], [7.697, 10.071, 10.387], [8.46, 6.304, 5.291], [5.096, 10.294, 8.993], [3.998, 8.262, 9.418], [0.971, 3.409, 5.067], [10.215, 2.999, 6.975], [7.534, 6.554, 7.689], [9.14, 3.922, 2.115]]}}, "run_times": ["melt and quenches on learned NEPs in LAMMPS, and an anneal on PET-MAD-S 1.6, 6 runs (100 atoms): 4,267 to 4,851 s each on 4 vCPUs (AMD EPYC).", "r²SCAN+rVV10 relaxation in VASP, 6 runs (100 atoms): 500 to 1,047 s each on 16 vCPUs (AMD EPYC).", "r²SCAN response to a field in VASP, 2 runs (100 atoms): 644 to 1,962 s each on 16 vCPUs (AMD EPYC, Intel Xeon).", "r²SCAN response to a field in VASP (again, by damped steps, as the Born charges had missed their sum rule), with no result: 5,460 s on 16 vCPUs (Intel Xeon).", "r²SCAN+rVV10 elastic constants in VASP, 6 runs (100 atoms): 838 to 1,247 s each on 16 vCPUs (AMD EPYC, Intel Xeon).", "HSE06 levels in VASP, 4 runs (100 atoms): 89 to 106 s each on 16 vCPUs (AMD EPYC, Intel Xeon).", "r²SCAN optical spectrum in VASP, 4 runs (100 atoms): 319 to 674 s each on 16 vCPUs (AMD EPYC).", "r²SCAN response to a field in VASP (again, by damped steps, as the Born charges had missed their sum rule) (100 atoms): 3,719 s on 16 vCPUs (Intel Xeon).", "r²SCAN+rVV10 force constants in VASP (100 atoms): 421 s on 16 vCPUs (Intel Xeon).", "r²SCAN response to a field in VASP, with no result, 2 runs: 48 to 86 s each on 16 vCPUs (AMD EPYC, Intel Xeon)."]}